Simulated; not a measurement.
{"formula": "TiCo", "space_group": "Pm-3m", "property": "relaxed structure and ground state", "method": {"name": "BEEF-vdW", "program": "VASP 6.6.1", "in_general": "The crystal is relaxed with density functional theory in VASP, a plane-wave PAW code, using BEEF-vdW, a nonlocal van der Waals functional that was trained on molecules, solids and surfaces, with spin. DFT starts from a learned potential's guess (PET-MAD or PET-OMat) where that lies near the starting structure, and from the starting structure too where the guess goes far. A few collinear magnetic orders are tried wherever a moment survives, and the relaxation keeps the starting symmetry unless such an order lowers it. All this is at 0 K, for perfectly ordered crystals, without zero-point energy, spin–orbit coupling or a Hubbard U. VASP gives the energies, forces and stresses, and our own optimiser moves the atoms and the cell, with the stress corrected for the finite cutoff."}, "values": {"volume_Å3_per_atom": 13.42, "density_g_per_cm3": 6.61, "formation_energy_eV_per_atom": -0.387, "band_gap_eV": 0.0, "magnetic_order": "ferromagnetic", "net_spin_moment_μB_per_formula_unit": 0.89, "largest_atomic_spin_moment_μB": 1.07}, "structure": {"cell": {"a": 2.994}, "sites": [["Ti", "1a", 0, 0, 0], ["Co", "1b", 0.5, 0.5, 0.5]], "relaxed_in": "BEEF-vdW", "starting_structure": "a calculated one from the Materials Project", "before_relaxation": {"space_group": "Pm-3m", "cell": {"a": 2.986}, "sites": [["Ti", "1a", 0, 0, 0], ["Co", "1b", 0.5, 0.5, 0.5]]}}, "notes_on_the_results": {"notes": ["Relaxed TiCo: space group Pm-3m, 2 atoms in the primitive cell, 13.42 Å³ per atom, 6.61 g/cm³", "Neighbours: Ti has 8 Co at 2.59 Å and 6 Ti at 2.99 Å. Co has 8 Ti at 2.59 Å and 6 Co at 2.99 Å.", "Formation energy: −0.387 eV per atom, from hcp Ti (space group P6_3/mmc) and ferromagnetic hcp Co (space group P6_3/mmc).", "Magnetism: ferromagnetic, with a net moment of 0.89 μB per formula unit (μ₀M = 0.385 T). The moments within atomic spheres, whose radii are about 0.4 of each atom's shortest bond and so grow with it, are Ti −0.08, Co 1.07 μB.", "This is the lowest state found from seven collinear starts. On the structure relaxed from parallel spins, rougher runs with fewer k-points give the states these energies in meV per Co, by the share of Co–Co pairs that are opposed: parallel, 0; 1/6 at 2.99 Å, +21; 1/3 at 2.99 Å, +40; all at 2.99 Å (0.8 μB on Co), +46. With each relaxed and with the full k-points, the best other state lies 9.2 meV per Co higher. The best other state turns over less often than the simplest orders do, as with two layers up and two down, or unevenly, as with one spin in four. The lowest of those simplest orders lies at +38 meV per Co with the full k-points. The list leaves out further states, from +46 up.", "Band gap (BEEF-vdW): none, so it is a metal. The density of states at the Fermi level, averaged over about 0.1 eV, is 0.79 per eV per atom. Its spin polarisation is 67%, in favour of the majority spin."]}, "run_times": {"this_calculation": ["VASP, BEEF-vdW single point, 10 runs: from 18 s (2 atoms, 1,458 k-points, light settings) to 7.1 min (8 atoms, 1,728 k-points, spin-polarised) on 16 vCPUs, summing to 19 min.", "The learned potential PET-OMat, finite-difference Hessian to precondition DFT's relaxation, 8 runs: from 7 s (8 atoms) to 11 s (4 atoms) on 4 vCPUs, summing to 66 s.", "VASP, BEEF-vdW relaxation, 10 runs: from 50 s (2 atoms, 13×13×13 k-mesh, 3 steps) to 41 min (4 atoms, 1,944 k-points, spin-polarised, 3 steps) on 16 vCPUs, summing to 1.7 h.", "VASP, BEEF-vdW single point with band energies (2 atoms, 6,912 k-points, bands at 146 k-points, spin-polarised): 2.2 min on 16 vCPUs (AMD EPYC).", "Together these used 34 vCPU-hours."]}}